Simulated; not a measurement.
{"formula": "KNaGe2Cl6", "space_group": "C2/c", "property": "electric field gradients and quadrupole couplings", "method": {"name": "r²SCAN+rVV10", "program": "dft", "known_error": "In our tests on 74 crystals, 83 quadrupole couplings of various elements lay typically 10% from the measured ones, and within 25% four times in five, though small ones can be far off."}, "notes": ["The gradients are for atoms at rest. Vzz is the tensor's principal value of largest size. A coupling is the size of eQVzz/h, for the isotope's tabulated quadrupole moment Q (Stone, IAEA, INDC(NDS)-0833, 2021). A site's number counts its element's sites in the structure's order.", "The remaining notes are on the crystal's structure and ground state.", "The gap of a halide in r²SCAN+rVV10 is typically 25 to 35% too narrow, by our tests."], "caution": "Some of these results are doubtful; see the notes after them.", "structure": {"cell": {"a": 10.464, "b": 13.181, "c": 9.632, "beta": 119.25}, "sites": [["K", "4e", 0, 0.007, 0.25], ["Na", "4e", 0, 0.713, 0.25], ["Ge", "8f", 0.1933, 0.3023, 0.2883], ["Cl", "8f", 0.0643, 0.1455, 0.5374], ["Cl", "8f", 0.2145, 0.3599, 0.0728], ["Cl", "8f", 0.2779, 0.1363, 0.299]], "relaxed_in": "r²SCAN+rVV10", "starting_structure": "a calculated one from the Alexandria database"}, "values": {"sites": {"K": {"Vzz_1e21_V_per_m2": -0.48, "asymmetry": 0.08, "isotope": "39K", "quadrupole_coupling_size_MHz": 0.7, "highest_NQR_line_MHz": 0.35}, "Na": {"Vzz_1e21_V_per_m2": 0.67, "asymmetry": 0.86, "isotope": "23Na", "quadrupole_coupling_size_MHz": 1.69, "highest_NQR_line_MHz": 0.944}, "Ge": {"Vzz_1e21_V_per_m2": -10.8, "asymmetry": 0.34, "isotope": "73Ge", "quadrupole_coupling_size_MHz": 51.3, "highest_NQR_line_MHz": 8.47}, "Cl1": {"Vzz_1e21_V_per_m2": 12.5, "asymmetry": 0.12, "Vzz_axis": "towards a neighbouring Ge", "isotope": "35Cl", "quadrupole_coupling_size_MHz": 24.7, "highest_NQR_line_MHz": 12.4}, "Cl2": {"Vzz_1e21_V_per_m2": 14.3, "asymmetry": 0.15, "Vzz_axis": "towards a neighbouring Ge", "isotope": "35Cl", "quadrupole_coupling_size_MHz": 28.3, "highest_NQR_line_MHz": 14.2}, "Cl3": {"Vzz_1e21_V_per_m2": 14.1, "asymmetry": 0.27, "Vzz_axis": "towards a neighbouring Ge", "isotope": "35Cl", "quadrupole_coupling_size_MHz": 27.8, "highest_NQR_line_MHz": 14.1}}}, "ground_state": {"method": "r²SCAN+rVV10", "program": "dft", "energy_above_hull_meV_per_atom": 40, "magnetic_order": "none"}, "notes_on_the_results": {"notes": ["By Löwdin's projections, Cl1's p orbital along the axis of Vzz holds 1.64 electrons, and the two across it 1.93 each on average; Cl2's p orbital along the axis of Vzz holds 1.62 electrons, and the two across it 1.93 each on average; Cl3's p orbital along the axis of Vzz holds 1.63 electrons, and the two across it 1.93 each on average. These counts move charge from anions to cations, so they compare only between sites with like neighbours, and to about 0.03 electron. In our tests such counts followed large changes of a gradient, but not always those of about 10%.", "Where the asymmetry is near 1, Vzz's sign and axis say little.", "The remaining notes are on the crystal's structure and ground state.", "The crystal's relaxation moved far from the starting structure."]}, "run_times": {"this_property": ["r²SCAN+rVV10 single point with electric field gradients (20 atoms, 80 k-points): 18 s on 16 vCPUs (Intel Xeon).", "r²SCAN+rVV10 single point (20 atoms, 80 k-points): 26 s on 16 vCPUs (Intel Xeon).", "Together these used 12 vCPU-minutes."]}}